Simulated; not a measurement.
{"series": "Wet etching of SiF₂–NH in the ring SiF₂NH(SiH₂NH), with 3 further water molecules", "what_changes": "the etchant", "about": "These values are gathered from the members' own records, and the series may have further members that aren't given here. A pair of members is compared in the methods that have both. The methods disagree on it if two put it in opposite orders, each by more than any stated margin, and it's otherwise too close to tell if one is within that margin. Signs are counted likewise. A percentage is null where the mean size is within the margin. Agreement between methods doesn't show that they're right.", "quantities": [{"quantity": "the free-energy barrier at 25 °C, in kJ/mol, as the largest rise from the separate reactants, their complex or an intermediate", "methods_and_checks": ["Each cluster is a free molecule, whose name gives the bond that breaks after a dash, or as atoms 1 and 2 of its SMILES, and one step's rate isn't a film's etch rate. The functionals' values are def2-TZVPD single points by PySCF 2.15.1, in SMD water unless another continuum is named, on B3LYP-D4's structures, which a learned potential proposed, and with B3LYP-D4's vibrations. Any CCSD(T) is Psi4 1.11's DLPNO, with MP2's correction to the basis limit and ωB97M-V's solvation. The separate reactants are the cluster alone, and the etchant with its waters, each at 1 mol/L but for water, which is pure. Every method's barrier is along the path whose top is the lowest found by ωB97M-V, though it may start from a minimum beside that path, and every method's highest free energy is on that same path, which needn't be the lowest by the other methods. These calculations missed their check against measurements. ωB97M-V's barriers are 13 kJ/mol (17%) off on average for molecules in water, and order 49 of 53 clearly different pairs rightly, but its differences are about as far off as the measured ones are large. Against films' etch rates it's 27 kJ/mol (30%) off for Si, Ge and their compounds, and 44 (54%) too low for metals' oxides. It orders only 24 of 35 clear pairs of films rightly, and wrongly makes nitride faster than silica in dilute HF, and Ge slower than Si in H₂O₂.", {"for": ["OH⁻", "H₃O⁺ (hydrolysis)", "water, helped by H₃PO₄"], "about": "Water's own path also runs in such a bath, so a barrier above water's doesn't mean that this etchant slows the step."}, {"for": ["HF with H₃O⁺"], "about": "The etchant's parts start together, and the cost of bringing them together from a dilute bath is left out."}], "members": [{"member": "water", "note": "Associative.", "ωB97M-V": 27.6, "PBE0-D3(BJ)": 29.0, "r²SCAN-D4": 23.7, "LC-ωPBE-D3(BJ)": 29.1, "CCSD(T)": 36.1, "ωB97M-V in C-PCM": 34.1}, {"member": "OH⁻", "note": "Associative.", "ωB97M-V": 36.7, "PBE0-D3(BJ)": 38.7, "r²SCAN-D4": 33.3, "LC-ωPBE-D3(BJ)": 42.8, "CCSD(T)": 39.3, "ωB97M-V in C-PCM": 37.9}, {"member": "H₃O⁺ (hydrolysis)", "note": "Direct. Its record lists a doubt.", "ωB97M-V": 40.3, "PBE0-D3(BJ)": 40.3, "r²SCAN-D4": 41.0, "LC-ωPBE-D3(BJ)": 43.5, "CCSD(T)": 39.0, "ωB97M-V in C-PCM": 39.9}, {"member": "HF", "note": "Associative.", "ωB97M-V": 32.4, "PBE0-D3(BJ)": 33.2, "r²SCAN-D4": 27.8, "LC-ωPBE-D3(BJ)": 34.6, "CCSD(T)": 39.5, "ωB97M-V in C-PCM": 37.2}, {"member": "F⁻", "note": "Associative.", "ωB97M-V": 31.5, "PBE0-D3(BJ)": 34.0, "r²SCAN-D4": 27.3, "LC-ωPBE-D3(BJ)": 36.9, "CCSD(T)": 33.8, "ωB97M-V in C-PCM": 33.8}, {"member": "HF₂⁻", "note": "Associative. Its record lists a doubt.", "ωB97M-V": 36.2, "PBE0-D3(BJ)": 38.1, "r²SCAN-D4": 29.3, "LC-ωPBE-D3(BJ)": 42.3, "CCSD(T)": 42.1, "ωB97M-V in C-PCM": 35.9}, {"member": "HF with H₃O⁺", "note": "Associative. Its zero leaves out the coming together of HF and H₃O⁺ from a dilute bath, whose free energy is +21 kJ/mol by ωB97M-V at 1 mol/L, from three waters round each. Its record lists a doubt.", "ωB97M-V": 27.2, "PBE0-D3(BJ)": 28.9, "r²SCAN-D4": 29.5, "LC-ωPBE-D3(BJ)": 30.1, "CCSD(T)": 27.2, "ωB97M-V in C-PCM": 23.9}, {"member": "H₃PO₄", "note": "Associative.", "ωB97M-V": 37.7, "PBE0-D3(BJ)": 40.3, "r²SCAN-D4": 36.8, "LC-ωPBE-D3(BJ)": 36.9}, {"member": "water, helped by H₃PO₄", "note": "Associative. Its record lists a doubt.", "ωB97M-V": 42.6, "ωB97M-V in C-PCM": 50.0}]}, {"quantity": "the path's highest free energy above the separate reactants at 25 °C, in kJ/mol", "methods_and_checks": ["Each cluster is a free molecule, whose name gives the bond that breaks after a dash, or as atoms 1 and 2 of its SMILES, and one step's rate isn't a film's etch rate. The functionals' values are def2-TZVPD single points by PySCF 2.15.1, in SMD water unless another continuum is named, on B3LYP-D4's structures, which a learned potential proposed, and with B3LYP-D4's vibrations. Any CCSD(T) is Psi4 1.11's DLPNO, with MP2's correction to the basis limit and ωB97M-V's solvation. The separate reactants are the cluster alone, and the etchant with its waters, each at 1 mol/L but for water, which is pure. Every method's barrier is along the path whose top is the lowest found by ωB97M-V, though it may start from a minimum beside that path, and every method's highest free energy is on that same path, which needn't be the lowest by the other methods. These calculations missed their check against measurements. ωB97M-V's barriers are 13 kJ/mol (17%) off on average for molecules in water, and order 49 of 53 clearly different pairs rightly, but its differences are about as far off as the measured ones are large. Against films' etch rates it's 27 kJ/mol (30%) off for Si, Ge and their compounds, and 44 (54%) too low for metals' oxides. It orders only 24 of 35 clear pairs of films rightly, and wrongly makes nitride faster than silica in dilute HF, and Ge slower than Si in H₂O₂.", {"for": ["OH⁻", "H₃O⁺ (hydrolysis)", "water, helped by H₃PO₄"], "about": "Water's own path also runs in such a bath, so a barrier above water's doesn't mean that this etchant slows the step."}, {"for": ["HF with H₃O⁺"], "about": "The etchant's parts start together, and the cost of bringing them together from a dilute bath is left out."}], "members": [{"member": "water", "ωB97M-V": 27.6, "PBE0-D3(BJ)": 29.0, "r²SCAN-D4": 23.7, "LC-ωPBE-D3(BJ)": 29.1, "CCSD(T)": 36.1, "ωB97M-V in C-PCM": 34.1}, {"member": "OH⁻", "ωB97M-V": 36.7, "PBE0-D3(BJ)": 38.7, "r²SCAN-D4": 33.3, "LC-ωPBE-D3(BJ)": 42.8, "CCSD(T)": 39.3, "ωB97M-V in C-PCM": 37.9}, {"member": "H₃O⁺ (hydrolysis)", "ωB97M-V": 40.3, "PBE0-D3(BJ)": 40.3, "r²SCAN-D4": 41.0, "LC-ωPBE-D3(BJ)": 43.5, "CCSD(T)": 39.0, "ωB97M-V in C-PCM": 39.9}, {"member": "HF", "ωB97M-V": 32.4, "PBE0-D3(BJ)": 33.2, "r²SCAN-D4": 27.8, "LC-ωPBE-D3(BJ)": 34.6, "CCSD(T)": 39.5, "ωB97M-V in C-PCM": 37.2}, {"member": "F⁻", "ωB97M-V": 31.5, "PBE0-D3(BJ)": 34.0, "r²SCAN-D4": 27.3, "LC-ωPBE-D3(BJ)": 36.9, "CCSD(T)": 33.8, "ωB97M-V in C-PCM": 33.8}, {"member": "HF₂⁻", "ωB97M-V": 36.2, "PBE0-D3(BJ)": 38.1, "r²SCAN-D4": 29.3, "LC-ωPBE-D3(BJ)": 42.3, "CCSD(T)": 42.1, "ωB97M-V in C-PCM": 35.9}, {"member": "HF with H₃O⁺", "ωB97M-V": 27.2, "PBE0-D3(BJ)": 28.9, "r²SCAN-D4": 29.5, "LC-ωPBE-D3(BJ)": 30.1, "CCSD(T)": 27.2, "ωB97M-V in C-PCM": 23.9}, {"member": "H₃PO₄", "ωB97M-V": 34.3, "PBE0-D3(BJ)": 30.4, "r²SCAN-D4": 29.1, "LC-ωPBE-D3(BJ)": 32.2}, {"member": "water, helped by H₃PO₄", "ωB97M-V": 36.6, "PBE0-D3(BJ)": 28.8, "r²SCAN-D4": 23.5, "LC-ωPBE-D3(BJ)": 30.6, "ωB97M-V in C-PCM": 50.0}]}, {"quantity": "the free energy of the whole reaction with the neutral reagent, between separate molecules with no explicit water at 25 °C, in kJ/mol", "methods_and_checks": ["Each cluster is a free molecule, whose name gives the bond that breaks after a dash, or as atoms 1 and 2 of its SMILES, and one step's rate isn't a film's etch rate. The functionals' values are def2-TZVPD single points by PySCF 2.15.1, in SMD water unless another continuum is named, on B3LYP-D4's structures, which a learned potential proposed, and with B3LYP-D4's vibrations. Any CCSD(T) is Psi4 1.11's DLPNO, with MP2's correction to the basis limit and ωB97M-V's solvation. The separate reactants are the cluster alone, and the etchant with its waters, each at 1 mol/L but for water, which is pure.", "Against eight measured equilibria, ωB97M-V's net reactions are 28 kJ/mol (109%) too favourable for the four in which HF replaces a borate's OH, and 6 (47%) off on average for the rest.", {"for": ["HF"], "about": "Against the NBS tables (Wagman et al., J. Phys. Chem. Ref. Data 11, Suppl. 2, 1982), ωB97M-V in SMD hydrates a lone HF 14 kJ/mol (43%) too weakly, and a water 4 kJ/mol (16%) too strongly, which by itself makes the side with HF too high."}], "members": [{"member": "water", "ωB97M-V": -97.2, "PBE0-D3(BJ)": -97.6, "r²SCAN-D4": -105.7, "LC-ωPBE-D3(BJ)": -94.6, "CCSD(T)": -97.1, "ωB97M-V in C-PCM": -100.3}, {"member": "HF", "ωB97M-V": -123.0, "PBE0-D3(BJ)": -118.3, "r²SCAN-D4": -130.4, "LC-ωPBE-D3(BJ)": -117.3, "CCSD(T)": -124.0, "ωB97M-V in C-PCM": -122.6}, {"member": "H₃PO₄", "note": "The form of N[SiH2]N[Si](F)(F)OP(=O)(O)O that is used has NH₃(Si) and O(P) in place of the named form's NH₂(Si) and OH(P), since none was found that is clearly lower by ωB97M-V.", "ωB97M-V": -112.6, "PBE0-D3(BJ)": -115.4, "r²SCAN-D4": -121.5, "LC-ωPBE-D3(BJ)": -116.6, "CCSD(T)": -113.4, "ωB97M-V in C-PCM": -105.8}], "agreement": {"margin": 4.0, "all methods": {"on_each_member's_sign": {"agree": 3, "disagree": 0}, "on_each_pair's_order": {"agree": 2, "disagree": 0, "too_close_to_tell": 1}}, "PBE0-D3(BJ) against ωB97M-V": {"on_each_member's_sign": {"agree": 3, "disagree": 0}, "on_each_pair's_order": {"agree": 2, "disagree": 0, "too_close_to_tell": 1}, "mean_difference": 0.5, "mean_absolute_difference_as_percent_of_the_mean_size": 2.4, "mean_absolute_difference_in_changes_between_members_as_percent_of_their_mean_size": 29.1}, "r²SCAN-D4 against ωB97M-V": {"on_each_member's_sign": {"agree": 3, "disagree": 0}, "on_each_pair's_order": {"agree": 3, "disagree": 0}, "mean_difference": -8.27, "mean_absolute_difference_as_percent_of_the_mean_size": 7.5, "mean_absolute_difference_in_changes_between_members_as_percent_of_their_mean_size": 5.8}, "LC-ωPBE-D3(BJ) against ωB97M-V": {"on_each_member's_sign": {"agree": 3, "disagree": 0}, "on_each_pair's_order": {"agree": 2, "disagree": 0, "too_close_to_tell": 1}, "mean_difference": 1.43, "mean_absolute_difference_as_percent_of_the_mean_size": 3.7, "mean_absolute_difference_in_changes_between_members_as_percent_of_their_mean_size": 37.6}, "CCSD(T) against ωB97M-V": {"on_each_member's_sign": {"agree": 3, "disagree": 0}, "on_each_pair's_order": {"agree": 3, "disagree": 0}, "mean_difference": -0.567, "mean_absolute_difference_as_percent_of_the_mean_size": 0.6, "mean_absolute_difference_in_changes_between_members_as_percent_of_their_mean_size": 4.3}, "ωB97M-V in C-PCM against ωB97M-V": {"on_each_member's_sign": {"agree": 3, "disagree": 0}, "on_each_pair's_order": {"agree": 3, "disagree": 0}, "mean_difference": 1.37, "mean_absolute_difference_as_percent_of_the_mean_size": 3.1, "mean_absolute_difference_in_changes_between_members_as_percent_of_their_mean_size": 38.4}}}]}